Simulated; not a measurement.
{"formula": "IrAuZn2", "space_group": "Cmmm", "property": "Mössbauer parameters", "of": {"nucleus": "197Au"}, "method": {"name": "r²SCAN", "program": "dft", "known_error": "Those of linear gold(I) were 11 to 38% too small, and those of square-planar gold(III) up to 1.9 mm/s off, most of all where the measured one is near zero."}, "notes": ["Spin–orbit coupling is left out, which can move the gradients at and beside Ir and Au. In our tests it moved some heavy elements' by next to nothing, and Bi's in Bi₂Se₃ by over half."], "values": {"sites": {"Au": {"isomer_shift_mm_per_s": null, "quadrupole_splitting_mm_per_s": -2.7, "Vzz_1e21_V_per_m2": -25.2, "asymmetry": 0.26, "Vzz_axis": "along a (towards a neighbouring Ir)"}}}, "structure": {"cell": {"a": 5.714, "b": 6.715, "c": 3.012}, "sites": [["Ir", "2a", 0, 0, 0], ["Au", "2b", 0.5, 0, 0], ["Zn", "4f", 0.25, 0.25, 0.5]], "relaxed_in": "r²SCAN", "starting_structure": "a calculated one from the Alexandria database"}, "ground_state": {"method": "r²SCAN", "program": "dft", "energy_above_hull_meV_per_atom": 3, "magnetic_order": "none"}, "notes_on_the_results": {"notes": ["The parameters are for atoms at rest. Velocities are for the γ ray of 77.3 keV. The splitting has the sign of eQVzz, for the ground level's tabulated quadrupole moment Q of +547 mb (Stone, IAEA, INDC(NDS)-0833, 2021).", "At Au the isomer shift comes out as +2.22 mm/s.", "By Löwdin's projections in the DFT code, Au's d orbitals hold 9.76 electrons, and dxy + dx²−y² − (dxz + dyz)/2 − dz² is +0.04, with z along the axis of Vzz. These counts move charge from anions to cations, so they compare only between sites with like neighbours, and to about 0.03 electron. A positive imbalance makes Vzz more positive, but uneven p orbitals, which aren't counted, often outweigh it.", "The isomer shift is against a source in Pt, from the density at the nucleus by a straight line that is fitted to the measured shifts of 12 sites. It misses those by nearly a fifth of their range, so the shift isn't given as a value."]}, "run_times": {"this_property": ["r²SCAN single point with electric field gradients (4 atoms, 17,640 k-points): 2.9 min on 4 vCPUs (Intel Xeon).", "r²SCAN single point with electric field gradients on a coarser k-mesh as a check (4 atoms, 6,750 k-points): 30 s on 4 vCPUs (Intel Xeon).", "r²SCAN single point (4 atoms, 3,718 k-points): 32 s on 4 vCPUs (AMD EPYC).", "Together these used 16 vCPU-minutes."]}}